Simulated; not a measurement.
{"formula": "La2Pd2Pb", "space_group": "P4/mbm", "property": "plasma frequency and Fermi velocity", "method": {"name": "r²SCAN", "program": "The DFT code and BoltzTraP2 26.3.1", "known_error": "In our tests on 28 metals, its plasma frequencies missed the measured ones by 13% in the median and were mostly too high, most of all in the magnets Fe and FeSn, at 1.7 and 2.6 times the measured."}, "notes": ["BoltzTraP2 interpolated the bands from 540 irreducible k-points. The sums over the Fermi surface are at 300 K, without spin–orbit coupling. The plasma frequency is Drude's, unscreened. All electrons are taken to have one mean free path λ, which isn't calculated. Correlations that make electrons heavier are left out."], "structure": {"cell": {"a": 8.036, "c": 3.918}, "sites": [["La", "4g", 0.1793, 0.6793, 0], ["Pd", "4h", 0.3767, 0.8767, 0.5], ["Pb", "2b", 0, 0, 0.5]], "relaxed_in": "r²SCAN", "starting_structure": "a measured one from the Crystallography Open Database"}, "values": {"plasma_frequency_eV": 3.6, "rms_fermi_velocity_1e5_m_per_s": 4.96, "resistivity_times_mean_free_path_1e-16_ohm_m2": 20.2, "lowest_plasma_frequency_eV": 3.26, "highest_plasma_frequency_eV": 4.19, "resistivity_times_mean_free_path_along_best_axis_1e-16_ohm_m2": 17.8, "resistivity_times_mean_free_path_along_worst_axis_1e-16_ohm_m2": 21.6}, "ground_state": {"method": "r²SCAN", "program": "dft", "energy_above_hull_meV_per_atom": 0, "magnetic_order": "none"}, "notes_on_the_results": {"notes": ["The plasma frequency is 3.26 eV in the ab plane and 4.19 along c, with a root mean square of 3.60. On their own k-mesh, these sums have 0.51 states per eV and atom at the Fermi level.", "The resistivity times λ is 21.6 × 10⁻¹⁶ Ω m² in the ab plane and 17.8 along c, with a harmonic mean of 20.2."]}, "run_times": {"this_property": ["r²SCAN single point with band energies (10 atoms, 180 k-points, bands at 42 k-points): 24 s on 4 vCPUs (AMD EPYC).", "r²SCAN single point with band energies, 6 runs (10 atoms, 180 k-points): from 14 s (bands at 96 k-points) to 28 s (bands at 540 k-points) on 16 vCPUs (AMD EPYC), summing to 2.1 min.", "BoltzTraP2, band interpolation and Boltzmann transport, 4 runs (10 atoms): from 3 s (9 bands, 42 irreducible k-points) to 7 s (10 bands, 540 irreducible k-points) on 4 vCPUs (Intel Xeon), summing to 19 s.", "Together these used 36 vCPU-minutes."]}}